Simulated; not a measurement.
{"formula": "MgZr2Ru5Si2", "space_group": "P4/mbm", "property": "Mössbauer parameters", "of": {"nucleus": "99Ru"}, "method": {"name": "r²SCAN", "program": "dft", "known_error": "In our tests its isomer shifts missed 11 measured ones by 0.06 mm/s on average, of a range of 1.9."}, "notes": ["The parameters are for atoms at rest. Velocities are for the γ ray of 89.4 keV. The coupling is eQVzz, for the excited level's tabulated quadrupole moment Q of +231 mb (Stone, IAEA, INDC(NDS)-0833, 2021). A site's number counts its element's sites in the structure's order.", "The isomer shift is against Ru metal, from the density at the nucleus by a straight line that is fitted to the measured shifts of 11 sites. Four of those are complex ions, which we calculated in salts of our own choice. We haven't compared this nucleus's calculated couplings with measured ones.", "Where the asymmetry is near 1, the signs and Vzz's axis say little."], "values": {"sites": {"Ru1": {"isomer_shift_mm_per_s": -0.22, "quadrupole_coupling_mm_per_s": 0.83, "Vzz_1e21_V_per_m2": 10.7, "asymmetry": 0.02, "Vzz_axis": "along c"}, "Ru2": {"isomer_shift_mm_per_s": -0.35, "quadrupole_coupling_mm_per_s": -0.28, "Vzz_1e21_V_per_m2": -3.64, "asymmetry": 0.85, "Vzz_axis": "at right angles to c"}}, "mean_isomer_shift_mm_per_s": -0.33}, "structure": {"cell": {"a": 9.721, "c": 3.239}, "sites": [["Mg", "2a", 0, 0, 0], ["Zr", "4g", 0.1733, 0.6733, 0], ["Ru", "2c", 0, 0.5, 0.5], ["Ru", "8j", 0.0681, 0.2112, 0.5], ["Si", "4g", 0.372, 0.872, 0]], "relaxed_in": "r²SCAN", "starting_structure": "a calculated one from the Alexandria database"}, "ground_state": {"method": "r²SCAN", "program": "dft", "energy_above_hull_meV_per_atom": 34, "magnetic_order": "none"}, "notes_on_the_results": {"notes": ["At Ru2, a coarser mesh of k-points changes the quadrupole coupling by 0.04 mm/s.", "By Löwdin's projections, Ru1's d orbitals hold 7.52 electrons, and dxy + dx²−y² − (dxz + dyz)/2 − dz² is +0.12, with z along the axis of Vzz; Ru2's d orbitals hold 7.59 electrons, and dxy + dx²−y² − (dxz + dyz)/2 − dz² is −0.05, with z along the axis of Vzz. These counts move charge from anions to cations, so they compare only between sites with like neighbours, and to about 0.03 electron. A positive imbalance makes Vzz more positive, but uneven p orbitals, which aren't counted, often outweigh it."]}, "run_times": {"this_property": ["r²SCAN single point with electric field gradients, 2 runs (20 atoms): 22 s (288 k-points) and 31 s (600 k-points) on 16 vCPUs (Intel Xeon).", "r²SCAN single point (20 atoms, 288 k-points): 18 s on 16 vCPUs (Intel Xeon).", "Together these used 19 vCPU-minutes."]}}